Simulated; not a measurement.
{"formula": "SrPd2Al2", "space_group": "I4/mmm", "property": "plasma frequency and Fermi velocity", "method": {"name": "r²SCAN", "program": "The DFT code and BoltzTraP2 26.3.1", "known_error": "In our tests on 28 metals, its plasma frequencies missed the measured ones by 13% in the median and were mostly too high, most of all in the magnets Fe and FeSn, at 1.7 and 2.6 times the measured."}, "notes": ["BoltzTraP2 interpolated the bands from 187 irreducible k-points. The sums over the Fermi surface are at 300 K, without spin–orbit coupling. The plasma frequency is Drude's, unscreened. All electrons are taken to have one mean free path λ, which isn't calculated. Correlations that make electrons heavier are left out."], "caution": "The crystal's structure or ground state is in some doubt; see the notes after the results.", "values": {"plasma_frequency_eV": 5.76, "rms_fermi_velocity_1e5_m_per_s": 7.58, "resistivity_times_mean_free_path_1e-16_ohm_m2": 11.8, "lowest_plasma_frequency_eV": 3.72, "highest_plasma_frequency_eV": 6.55, "resistivity_times_mean_free_path_along_best_axis_1e-16_ohm_m2": 9.09, "resistivity_times_mean_free_path_along_worst_axis_1e-16_ohm_m2": 28.7}, "structure": {"cell": {"a": 4.207, "c": 11.409}, "sites": [["Sr", "2a", 0, 0, 0], ["Pd", "4e", 0, 0, 0.3732], ["Al", "4d", 0, 0.5, 0.25]], "relaxed_in": "r²SCAN", "starting_structure": "a calculated one, made by putting other elements into a structure from the Materials Project or the Crystallography Open Database and relaxing it with the learned potential PET-OMat"}, "ground_state": {"method": "r²SCAN", "program": "dft", "energy_above_hull_meV_per_atom": 32, "magnetic_order": "none"}, "notes_on_the_results": {"notes": ["The plasma frequency is 6.55 eV in the ab plane and 3.72 along c, with a root mean square of 5.76. On their own k-mesh, these sums have 0.45 states per eV and atom at the Fermi level.", "The resistivity times λ is 9.09 × 10⁻¹⁶ Ω m² in the ab plane and 28.7 along c, with a harmonic mean of 11.8.", "The remaining notes are on the crystal's structure and ground state.", "Another structure of this formula, one from Alexandria in space group P4/nmm, lies 18 meV per atom below the crystal."]}, "run_times": {"this_property": ["r²SCAN single point with band energies, 3 runs (5 atoms, 512 k-points): from 16 s (bands at 87 k-points) to 23 s (bands at 320 k-points) on 4 vCPUs (Intel Xeon), summing to 61 s.", "BoltzTraP2, band interpolation and Boltzmann transport, 2 runs (5 atoms, 5 bands): 15 s (187 irreducible k-points) and 17 s (87 irreducible k-points) on 4 vCPUs (AMD EPYC).", "Together these used 6.2 vCPU-minutes."]}}